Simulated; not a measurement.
{"formula": "La3SI7", "space_group": "P3m1", "property": "Bader charges", "method": {"name": "r²SCAN+rVV10, with Bader's analysis of the density", "program": "our DFT code", "known_error": "In our tests on over 100 crystals, our DFT code's and VASP's mean charges of an element differed by 0.01 e in the median, and by about 0.3 e at most, in perchlorates, where our DFT code's match a calculation with all the electrons."}, "notes": ["A Bader charge is not an oxidation state: in a salt it's usually smaller, and in an alloy it also counts how the atoms share the space.", "Our own script averages the atoms' charges, and gives any maximum of the density on a bond between two like atoms of a non-metal or metalloid to those atoms.", "The values leave out spin–orbit coupling.", "The remaining notes are on the crystal's structure and ground state.", "The gap of a halide in r²SCAN+rVV10 is typically 25 to 35% too narrow, by our tests.", "With spin–orbit coupling a gap in r²SCAN+rVV10 is usually too narrow, so it needn't be nearer the real one than the gap without."], "structure": {"cell": {"a": 9.054, "c": 6.89}, "sites": [["La", "3d", 0.1583, 0.8417, 0], ["S", "1a", 0, 0, 0.176], ["I", "1b", "1/3", "2/3", 0.7293], ["I", "3d", 0.5011, 0.4989, 0.2469], ["I", "3d", 0.8331, 0.1669, 0.7248]], "relaxed_in": "r²SCAN+rVV10", "starting_structure": "a calculated one from the Alexandria database"}, "values": {"mean_charges_e": {"La": 1.89, "S": -1.2, "I": -0.64}, "mean_basin_volumes_Å3": {"La": 23.0, "S": 39.2, "I": 53.5}}, "ground_state": {"method": "r²SCAN+rVV10", "program": "our DFT code", "energy_above_hull_meV_per_atom": 99, "magnetic_order": "none"}, "run_times": {"this_property": ["Our DFT code, r²SCAN+rVV10 single point with Bader charges (11 atoms, 96 k-points): 76 s on 4 vCPUs (Intel Xeon)."]}}